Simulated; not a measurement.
{"formula": "Ba3SrFe2O9", "space_group": "P-3m1", "property": "electric field gradients and quadrupole couplings", "method": {"name": "r²SCAN+U (U = 2.5 eV on Fe)", "program": "dft", "known_error": "In our tests on 74 crystals, none a known magnet or with a U, 83 quadrupole couplings lay typically 10% from the measured ones, but small ones can be far off, and in four salts with nearly degenerate d orbitals Fe's Mössbauer splittings were mostly 1.6 to 3 times too large."}, "notes": ["The gradients are for atoms at rest. Vzz is the tensor's principal value of largest size. A coupling is the size of eQVzz/h, for the isotope's tabulated quadrupole moment Q (Stone, IAEA, INDC(NDS)-0833, 2021). A site's number counts its element's sites in the structure's order.", "The gradients are those of the magnetic state, whose order, uneven filling of the orbitals or slight distortion can give a site a gradient or an asymmetry that the structure's symmetry forbids. Where it makes a site's atoms differ, the largest is given. An NQR line leaves out the hyperfine field of that order, which would split it.", "The remaining notes are on the crystal's structure and ground state.", "In our tests on oxides, the gap in r²SCAN with a U missed measured ones by 0.5 eV on average, and was about as often too wide as too narrow.", "r²SCAN+U can choose the wrong magnetic order, or give one to a crystal that really has none."], "values": {"sites": {"Ba1": {"Vzz_1e21_V_per_m2": 5.25, "asymmetry": 0.0, "isotope": "137Ba", "quadrupole_coupling_size_MHz": 29.9, "highest_NQR_line_MHz": 15.0}, "Ba2": {"Vzz_1e21_V_per_m2": 3.21, "asymmetry": 0.0, "isotope": "137Ba", "quadrupole_coupling_size_MHz": 18.3, "highest_NQR_line_MHz": 9.16}, "Sr": {"Vzz_1e21_V_per_m2": -3.66, "asymmetry": 0.0, "isotope": "87Sr", "quadrupole_coupling_size_MHz": 27.0, "highest_NQR_line_MHz": 4.49}, "Fe": {"Vzz_1e21_V_per_m2": 0.193, "asymmetry": 0.0}, "O1": {"Vzz_1e21_V_per_m2": 13.4, "asymmetry": 0.06, "Vzz_axis": "towards a neighbouring Fe", "isotope": "17O", "quadrupole_coupling_size_MHz": 8.3, "highest_NQR_line_MHz": 2.49}, "O2": {"Vzz_1e21_V_per_m2": 12.9, "asymmetry": 0.04, "Vzz_axis": "towards a neighbouring Fe", "isotope": "17O", "quadrupole_coupling_size_MHz": 7.97, "highest_NQR_line_MHz": 2.39}}}, "structure": {"cell": {"a": 5.74, "c": 7.339}, "sites": [["Ba", "1a", 0, 0, 0], ["Ba", "2d", "1/3", "2/3", 0.301], ["Sr", "1b", 0, 0, 0.5], ["Fe", "2d", "1/3", "2/3", 0.8399], ["O", "3e", 0.5, 0, 0], ["O", "6i", 0.1839, 0.8161, 0.7034]], "relaxed_in": "r²SCAN+U (U = 2.5 eV on Fe)", "starting_structure": "a calculated one from the Alexandria database"}, "ground_state": {"method": "r²SCAN+U", "program": "dft", "energy_above_hull_meV_per_atom": 86, "magnetic_order": "antiferromagnetic"}, "notes_on_the_results": {"notes": ["By Löwdin's projections, O1's p orbital along the axis of Vzz holds 1.47 electrons, and the two across it 1.75 each on average; O2's p orbital along the axis of Vzz holds 1.40 electrons, and the two across it 1.73 each on average. These counts move charge from anions to cations, so they compare only between sites with like neighbours, and to about 0.03 electron. In our tests such counts followed large changes of a gradient, but not always those of about 10%."]}, "run_times": {"this_property": ["r²SCAN+U single point with electric field gradients (30 atoms, 144 k-points, spin-polarised): 33 s on 16 vCPUs (AMD EPYC).", "r²SCAN+U single point (30 atoms, 144 k-points, spin-polarised): 29 s on 16 vCPUs (AMD EPYC).", "Together these used 17 vCPU-minutes."]}}